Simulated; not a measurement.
{"material": "LuGa3", "structure_type": "space group Pm-3m", "space_group": "Pm-3m (221)", "method": "Plane-wave PAW DFT, on a perfect, fully ordered crystal. r²SCAN, PBEsol and RPBE each relaxed it at 0 K within its space group, and searched its primitive cell for a lower electronic or magnetic state. Each keeps its own lattice. The main method is r²SCAN, whose lattice and moments any further method takes, with no such search. Spin–orbit coupling is left out unless it's named. Each film or square line is a flawless single crystal at 295 K, with the bulk's bands, and with walls that are assumed to scatter every electron diffusely. Grain boundaries, liners, surface states and confinement are left out, so the narrowest widths only show that model's limit. It's solved in the relaxation-time approximation, in which each state takes the transport time of the nearest patch of the Fermi surface in the bulk's full Boltzmann solution for scattering by phonons. A mean is over 192 evenly spread orientations, as for long grains in series.", "lab_check": "This model passed its lab check on elemental metals' films. With diffuse faces the main method differed from 16 measured rises in resistivity of thin single-crystal films, of 6 elemental metals and nearly all from one laboratory, by 39% on average (12 too low), where our limit for passing is 50%, and gave about half of the one magnet's. It differed from 12 less certain values by a factor of 1.5 on average. An earlier study of this model missed a stricter limit on more films. Lines are unchecked. No compound has a firm check.", "conventional_cell_by_method": {"r²SCAN": {"a_A": 4.1624}, "PBEsol": {"a_A": 4.135}, "RPBE": {"a_A": 4.2672}}, "primitive_cell_in_r²SCAN": {"vectors_A": [[4.1624, 0.0, 0.0], [0.0, 4.1624, 0.0], [0.0, 0.0, 4.1624]], "fractional_sites": [["Lu", 0.0, 0.0, 0.0], ["Ga", 0.0, 0.5, 0.5], ["Ga", 0.5, 0.0, 0.5], ["Ga", 0.5, 0.5, 0.0]]}, "largest_difference_from_a_fuller_solution_on_the_Cartesian_axes_at_5_to_20_nm_percent": {"r²SCAN": 0.4, "PBEsol": 0.4, "RPBE": 0.4, "r²SCAN with spin–orbit coupling": 0.4}, "widths_nm": [2, 3, 4, 5, 7, 10, 15, 20, 30, 50], "mean_resistivity_uohm_cm": {"r²SCAN": {"bulk": 12.6, "film": [33.1, 26.9, 23.6, 21.5, 19.0, 17.0, 15.5, 14.7, 13.9, 13.4], "line": [57.4, 42.7, 35.2, 30.7, 25.4, 21.4, 18.3, 16.8, 15.3, 14.1]}, "PBEsol": {"bulk": 11.6, "film": [31.9, 25.8, 22.5, 20.5, 18.0, 16.1, 14.6, 13.8, 13.0, 12.4], "line": [56.2, 41.6, 34.2, 29.7, 24.5, 20.5, 17.4, 15.9, 14.4, 13.2]}, "RPBE": {"bulk": 14.2, "film": [35.8, 29.2, 25.7, 23.5, 20.9, 18.8, 17.2, 16.4, 15.6, 15.0], "line": [60.9, 45.5, 37.7, 33.0, 27.5, 23.4, 20.1, 18.6, 17.0, 15.8]}, "r²SCAN with spin–orbit coupling": {"bulk": 12.9, "film": [33.7, 27.4, 24.0, 21.9, 19.4, 17.4, 15.9, 15.1, 14.3, 13.7], "line": [58.0, 43.2, 35.7, 31.1, 25.9, 21.9, 18.7, 17.2, 15.7, 14.5]}}, "least_and_most_of_the_orientations_tried_in_r²SCAN_uohm_cm": {"film": {"5 nm": [20.1, 22.5], "10 nm": [16.5, 17.5], "20 nm": [14.5, 14.9]}, "line": {"5 nm": [28.6, 31.8], "10 nm": [20.7, 22.1], "20 nm": [16.5, 17.1]}}, "by_top_face_in_r²SCAN_uohm_cm": {"(001), with the current along [100]": {"film": {"5 nm": 21.2, "10 nm": 17.0, "20 nm": 14.7}, "line": {"5 nm": 31.5, "10 nm": 21.9, "20 nm": 17.0}}, "(001), with the current at right angles to [100]": {"film": {"5 nm": 21.2, "10 nm": 17.0, "20 nm": 14.7}, "line": {"5 nm": 31.5, "10 nm": 21.9, "20 nm": 17.0}}, "(110), with the current along [001]": {"film": {"5 nm": 22.5, "10 nm": 17.5, "20 nm": 14.9}, "line": {"5 nm": 31.7, "10 nm": 22.1, "20 nm": 17.1}}, "(110), with the current at right angles to [001]": {"film": {"5 nm": 20.6, "10 nm": 16.6, "20 nm": 14.5}, "line": {"5 nm": 28.6, "10 nm": 20.7, "20 nm": 16.6}}, "(111), with the current along [10-1]": {"film": {"5 nm": 20.1, "10 nm": 16.5, "20 nm": 14.5}, "line": {"5 nm": 28.6, "10 nm": 20.7, "20 nm": 16.5}}, "(111), with the current at right angles to [10-1]": {"film": {"5 nm": 20.1, "10 nm": 16.5, "20 nm": 14.5}, "line": {"5 nm": 30.8, "10 nm": 21.4, "20 nm": 16.8}}}, "mean_resistivity_of_a_10_nm_line": {"range_across_methods_as_percent_of_their_mean": 13.0, "over_copper's_in_the_same_functional": {"r²SCAN": 2.64, "PBEsol": 2.55, "RPBE": 2.69, "r²SCAN with spin–orbit coupling": 2.69}}, "mean_resistivity_of_a_5_nm_line": {"range_across_methods_as_percent_of_their_mean": 11.0, "over_copper's_in_the_same_functional": {"r²SCAN": 2.11, "PBEsol": 2.07, "RPBE": 2.14, "r²SCAN with spin–orbit coupling": 2.15}}, "run_times": ["r²SCAN relaxation of the crystal, with a search for lower electronic states, in the DFT code (4 atoms): 28 s on 32 vCPUs (AMD EPYC 9755).", "PBEsol relaxation of the crystal, with a search for lower electronic states, in the DFT code (4 atoms): 18 s on 32 vCPUs (AMD EPYC 9755).", "RPBE relaxation of the crystal, with a search for lower electronic states, in the DFT code (4 atoms): 20 s on 32 vCPUs (AMD EPYC).", "r²SCAN phonons and phonon-limited resistivity, in the DFT code (4 atoms): 819 s on 32 vCPUs (AMD EPYC 9755).", "PBEsol phonons and phonon-limited resistivity, in the DFT code (4 atoms): 198 s on 32 vCPUs (AMD EPYC).", "RPBE phonons and phonon-limited resistivity, in the DFT code (4 atoms): 139 s on 32 vCPUs (AMD EPYC).", "r²SCAN with spin–orbit coupling phonons and phonon-limited resistivity, in the DFT code (4 atoms): 3,364 s on 32 vCPUs (AMD EPYC 9755)."]}